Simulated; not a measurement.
{"formula": "Sc3TiNi4", "space_group": "P4/mmm", "property": "electric field gradients and quadrupole couplings", "method": {"name": "r²SCAN", "program": "our DFT code", "known_error": "In our tests on 74 crystals, 83 quadrupole couplings of various elements lay typically 10% from the measured ones, and within 25% four times in five, though small ones can be far off."}, "notes": ["The gradients are for atoms at rest. Vzz is the tensor's principal value of largest size. A coupling is the size of eQVzz/h, for the isotope's tabulated quadrupole moment Q (Stone, IAEA, INDC(NDS)-0833, 2021). A site's number counts its element's sites in the structure's order."], "caution": "Some of these results are doubtful; see the notes after them.", "values": {"sites": {"Sc1": {"Vzz_1e21_V_per_m2": -0.87, "asymmetry": 0.0, "Vzz_axis": "along c", "isotope": "45Sc", "quadrupole_coupling_size_MHz": 4.6, "highest_NQR_line_MHz": 0.987}, "Sc2": {"Vzz_1e21_V_per_m2": -0.83, "asymmetry": 0.0, "Vzz_axis": "along c", "isotope": "45Sc", "quadrupole_coupling_size_MHz": 4.42, "highest_NQR_line_MHz": 0.947}, "Ti": {"Vzz_1e21_V_per_m2": 2.45, "asymmetry": 0.0, "isotope": "49Ti", "quadrupole_coupling_size_MHz": 14.6, "highest_NQR_line_MHz": 3.14}, "Ni1": {"Vzz_1e21_V_per_m2": 0.97, "asymmetry": 0.0, "isotope": "61Ni", "quadrupole_coupling_size_MHz": 3.79, "highest_NQR_line_MHz": 1.89}, "Ni2": {"Vzz_1e21_V_per_m2": -2.0, "asymmetry": 0.0, "isotope": "61Ni", "quadrupole_coupling_size_MHz": 7.84, "highest_NQR_line_MHz": 3.92}}}, "structure": {"cell": {"a": 3.103, "c": 12.503}, "sites": [["Sc", "1a", 0, 0, 0], ["Sc", "2g", 0, 0, 0.2542], ["Ti", "1b", 0, 0, 0.5], ["Ni", "2h", 0.5, 0.5, 0.129], ["Ni", "2h", 0.5, 0.5, 0.3944]], "relaxed_in": "r²SCAN", "starting_structure": "a calculated one from the Alexandria database"}, "ground_state": {"method": "r²SCAN", "program": "our DFT code", "energy_above_hull_meV_per_atom": 23, "magnetic_order": "none"}, "notes_on_the_results": {"notes": ["The gradient at Ni1 and Ni2 is less sure than the known error says. In our repeats of gradients over 0.3 × 10²¹ V/m² that passed our other checks, our DFT code's and VASP's sizes differed by over a quarter at 17 of 48 sites of Ni and 12 of 44 of Ir, against 4% of all others.", "At Ti, Ni1 and Ni2, a coarser mesh of k-points may change the gradient by up to a quarter, or by 0.04 × 10²¹ V/m² where it is small."]}, "run_times": {"this_property": ["Our DFT code, r²SCAN single point with electric field gradients (8 atoms, 3,380 k-points): 21 s on 16 vCPUs (AMD EPYC).", "Our DFT code, r²SCAN single point with electric field gradients (8 atoms, 1,536 k-points): 33 s on 4 vCPUs (AMD EPYC).", "Together these used 7.8 vCPU-minutes."]}}